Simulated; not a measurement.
{"what": "Modifying a surface, as before an etch: added HCl, on hydroxylated bixbyite Y₂O₃(111), with 3.1 bridging OH per nm²", "coverage": "6 HCl molecules in the cell, which is 3.1 per nm², or 6 for each (1×1) cell of the unreconstructed face", "series": "The coverage changes, through 1, 2, 4, 6 and 8 in the cell.", "method": "Plane-wave PAW DFT in our DFT code, with a smooth cutoff centred on 570 eV, a Γ-centred 2×2 mesh, a dipole correction, and Gaussian smearing of 0.02 eV, extrapolated to zero. Slabs and gases were relaxed in r²SCAN+rVV10. RPBE, rev-vdW-DF2 and HSE06 are single points on the r²SCAN+rVV10 structures and lattice, and of those only rev-vdW-DF2 has dispersion. The cell keeps the untreated lattice, so a modified layer can be strained. Energies have no zero-point, thermal or spin–orbit terms, and none is a barrier. Each slab's energy had a search for lower electronic states, spin-polarised ones included (a lighter one in HSE06). Each gas is the lowest of a few shapes, in each functional's own lowest spin, which needn't be the measured ground state.", "starting_surface": "Y₄₈H₁₂O₇₈, over 194.0 Å². The slab was cut from the bulk crystal, with 3 trilayers, of which the lowest is held. Water was split on it, at places that were sought with the learned potential PET-MAD and ranked in r²SCAN+rVV10. Its back has the same ending, which is held too.", "search": "Basin hopping with short anneals, on the learned potentials PET-MAD-XS and PET-MAD-S (1.6), which have no spin, tried 11,311 structures, with the added atoms on the surface, in its bonds and beneath it. From the lowest, 200 more were tried on another learned potential. The lowest structures at a neighbouring coverage (after a further search) and with other added elements were also tried here, first on a learned potential. The structure shown was missed by this coverage's own search, and found by a further search from a neighbouring coverage's lowest. The surface's own atoms could move, but none was added or lost. A structure didn't count if a molecule had come off (but for a hydride that hydrogen bonds hold), if two like added atoms had bonded, if one lay among the held atoms, or if it stood over 6 Å above the starting top. DFT calculated 21 of them and relaxed 15, with PET-MAD-S choosing the optimiser's steps. The lowest in this cell needn't be the real surface's form, nor one that it can reach.", "known_errors": "This surface's values haven't been checked against measurements. On elemental metals, r²SCAN+rVV10 overbound 14 measured adatoms by a mean 12% of their bonds (0.41 eV), and RPBE erred by 5%. Against nine measured enthalpies of reactions among main-group gases, the bare electronic energies were off by a mean 2% (0.16 eV) in r²SCAN+rVV10, 8% in RPBE, 5% in rev-vdW-DF2 and 2% in HSE06. Against four of tungsten's fluorides, which also lack spin–orbit coupling, r²SCAN+rVV10 overbound by a mean 7% (0.9 eV). Removal energies haven't been checked against measurements, and aren't etch rates. They can jump by several eV between coverages, with how well the hole heals. Of about 1,600 whose remaining atoms another calculation also reached, a fifth were over 10% lower with the rest in its lowest known form. RPBE's removal energies can be far below the others'. In one test each on Si, TiN and HfO₂, relaxing the slabs in RPBE at its own volume raised them by 1, 5 and 19% (up to 0.65 eV), which closed under a fifth of that difference. A second search, twice as hard and from another seed, ended over 0.05 eV a cell above or below the first in 3 of 78 plain overlayers, and in 33 of 76 rebuilt layers. Those 33 differed by a median 3% of the mean reaction energy (0.04 eV), and four by over 10%. On the same structures and one k-point, VASP differed from our DFT code by a mean 0.7% in both 173 reaction energies (0.01 eV) and 100 removal energies (0.03 eV). Lower structures can still have been missed. A rebuilt layer's shift of levels depends on the structure that its search ended in, which all the methods share. In 76 such layers a second search moved it by a mean 22% (0.24 eV) in r²SCAN+rVV10, and by up to 2 eV, with a change of sign. It moved 78 plain overlayers' shifts by a mean 4%, and seven of those by 0.05 to 0.5 eV.", "lowest_structure_in_r²SCAN+rVV10": "Back bonds broken in the cell: 4. Added atoms that lie beneath a neighbour, other than H on N, O or a halogen: 0. Still whole: 0 of the 6 HCl. New bonds among the surface's own atoms: 7 Y–O.", "reaction_energies_eV (negative is downhill)": [{"reaction": "HCl(g) → HCl(surface, split or whole)", "mean_from_the_starting_surface": {"r²SCAN+rVV10": -2.47, "RPBE": -1.53, "rev-vdW-DF2": -2.16, "HSE06": -2.13}, "methods_on_its_sign": "they agree", "mean_from_4_to_6_in_the_cell": {"r²SCAN+rVV10": -2.15, "RPBE": -1.25, "rev-vdW-DF2": -1.87, "HSE06": -1.83}}], "taking_off_an_atom": {"about": "The energy to take one atom of the surface into the gas, alone or with ligands from within 5 Å. PET-MAD-S ranked up to 12 unlike atoms that have enough within that reach, mostly with only their own and the nearest others, and DFT relaxed what the easiest of those left behind. That had no further search, so each value is an upper bound on its reaction's energy in this cell. A lone atom was taken from a modified site. Bonds and moves are net changes, since a like atom can drop into the hole. Only these products were tried.", "from_this_surface": [{"leaves_as": "YCl₃(g)", "its_unpaired_electrons_in_r²SCAN+rVV10": 0, "energy_eV": {"r²SCAN+rVV10": 8.36, "RPBE": 5.09, "rev-vdW-DF2": 7.53, "HSE06": 6.88}, "methods_on_the_sign": "they agree", "bonds_cut": {"Y–O": 5, "Y–Cl": 7}, "net_bonds_gained_by_the_rest": {"Y–O": -1}, "its_ligands": "It had 2 of its 3 ligands, and took 1 from other atoms.", "atoms_tried": 5, "largest_move_of_the_rest_Å": 1.88}, {"leaves_as": "H₂O(g)", "its_unpaired_electrons_in_r²SCAN+rVV10": 0, "energy_eV": {"r²SCAN+rVV10": 0.97, "RPBE": 0.42, "rev-vdW-DF2": 0.81, "HSE06": 0.8}, "methods_on_the_sign": "they agree", "bonds_cut": {"Y–O": 3, "O–H": 1}, "net_bonds_gained_by_the_rest": {"Y–Cl": 2}, "its_ligands": "It had 1 of its 2 ligands, and took 1 from other atoms.", "atoms_tried": 12, "largest_move_of_the_rest_Å": 2.45}]}, "the_modified_layer": {"about": "All in r²SCAN+rVV10, as means over each group. For the surface's own atoms, two numbers are the values before and after the modification. Bonds are judged by distance. A back bond joins two of the starting surface's atoms, other than H and terminal groups, and counts as broken once it's 25% longer or another atom has gone into it. ICOHP (more negative for a stronger covalent bond, and not a bond energy) and the bond order ICOBI come from our DFT code's own, still provisional projection, and compare only between bonds of the same elements. Bader's charges are left out where their basins are in doubt. Löwdin's depend on the projection, and show only trends. An H on an anion can lie near enough to Y to count as bonded to it, here and in the removals, which is only a contact.", "added_atoms": [{"atoms": "5 Cl, bonded to 3 Y", "height_over_those_Å": 1.87, "Bader_charge_e": -0.81, "Löwdin_charge_e": -0.42, "Cl–Y": {"length_Å": 2.92, "range_Å": [2.74, 3.18], "ICOHP_eV": -2.02, "ICOBI": 0.29}}, {"atoms": "1 Cl, bonded to 1 Y", "height_over_those_Å": 2.72, "Bader_charge_e": -0.79, "Löwdin_charge_e": -0.55, "Cl–Y": {"length_Å": 2.728, "ICOHP_eV": -2.94, "ICOBI": 0.48}}, {"atoms": "6 H, bonded to 1 O", "height_over_those_Å": 0.95, "Bader_charge_e": 0.57, "Löwdin_charge_e": 0.39, "H–O": {"length_Å": 0.965, "ICOHP_eV": -9.26, "ICOBI": 0.8}}], "lowest_and_highest_added_atom_over_the_starting_top_Å": [-1.44, 0.87], "mean_distance_to_the_nearest_like_added_atom_Å": {"Cl": 4.33, "H": 3.43}, "the_surface's_atoms": [{"atoms": "6 O, bonded to 1 H of the added atoms", "rise_Å": 0.34, "Bader_charge_e": [-1.47, -1.36], "change_of_Löwdin_charge_e": 0.02, "back_bonds_an_atom": {"before": 3.0, "kept": 2.8, "broken": 0.2, "new": {"Y": 0.2}}, "kept_back_bonds": {"to": "Y", "length_Å": [2.227, 2.426], "ICOHP_eV": [-4.34, -2.62], "ICOBI": [0.61, 0.322]}}, {"atoms": "10 Y, bonded to 1 Cl of the added atoms", "rise_Å": -0.04, "Bader_charge_e": [2.21, 2.23], "change_of_Löwdin_charge_e": -0.01, "back_bonds_an_atom": {"before": 5.7, "kept": 5.6, "broken": 0.1, "new": {"O": 0.3}}, "kept_back_bonds": {"to": "O", "length_Å": [2.302, 2.338], "ICOHP_eV": [-3.58, -3.23], "ICOBI": [0.486, 0.425]}}, {"atoms": "3 Y, bonded to 2 Cl of the added atoms", "rise_Å": 0.05, "Bader_charge_e": [2.22, 2.21], "change_of_Löwdin_charge_e": -0.09, "back_bonds_an_atom": {"before": 6.0, "kept": 5.0, "broken": 1.0}, "kept_back_bonds": {"to": "O", "length_Å": [2.351, 2.295], "ICOHP_eV": [-3.24, -3.43], "ICOBI": [0.442, 0.457]}}], "broken_back_bonds_in_the_cell": 4}, "levels_eV": {"about": "The edges are the highest filled and lowest empty levels on the mesh, from the vacuum over the top face. The whole slab's are often states of its untreated back, so the upper half's take only levels with a third or more of their weight above about the starting slab's middle, and can jump by 1 eV or more as a level crosses that share. They are a thin slab's, which may be surface states, and aren't the bulk's ionisation energy or electron affinity.", "edges": {"r²SCAN+rVV10": {"before": {"whole_slab": [-5.11, -1.26], "upper_half": [-5.11, -1.26]}, "after": {"whole_slab": [-5.92, -2.14], "upper_half": [-6.12, -1.75]}}, "HSE06": {"before": {"whole_slab": [-5.78, -1.14], "upper_half": [-5.78, -1.14]}, "after": {"whole_slab": [-6.59, -2.02], "upper_half": [-6.8, -1.57]}}}, "rise_of_the_vacuum_level_over_the_held_atoms'_potential": {"r²SCAN+rVV10": 0.91, "RPBE": 0.94, "rev-vdW-DF2": 0.85, "HSE06": 0.92}}, "other_structures": {"others_that_r²SCAN+rVV10_relaxed_to_within_0.01_to_0.2_eV_a_cell": 6, "some_with_other_sites_or_bonds (which needn't be the next lowest)": [{"r²SCAN+rVV10_energy_above_this_one_eV_a_cell": 0.0, "added_atoms": "6 H bonded to 1 O; 5 Cl bonded to 3 Y; 1 Cl bonded to 1 Y. Broken bonds of the surface's own: 6. New ones: 7."}, {"r²SCAN+rVV10_energy_above_this_one_eV_a_cell": 2.08, "added_atoms": "6 H bonded to 1 O; 3 Cl bonded to 1 Y; 3 Cl bonded to 3 Y. Broken bonds of the surface's own: 0."}]}, "structure": {"about": "Relaxed in r²SCAN+rVV10, in Cartesian Å, and without its 86 deepest atoms.", "cell": [[14.966, 0.0, 0.0], [-7.483, 12.961, 0.0], [0.0, 0.0, 30.0]], "added": ["Cl -5.67 9.94 13.52", "H 9.47 5.56 12.57", "H 7.56 1.98 12.53", "H 3.73 1.75 12.47", "H 7.52 8.99 12.41", "H -1.73 5.23 12.36", "Cl 5.38 5.26 12.30", "Cl 11.44 2.14 12.25", "Cl 3.77 8.93 12.14", "Cl -0.01 8.58 12.10", "Cl -2.02 11.86 12.07", "H 5.56 7.66 11.21"], "others": ["H 1.79 5.54 12.55", "H 1.82 11.67 12.52", "H -3.63 8.73 12.52", "H 5.84 11.67 12.43", "H -0.38 2.04 12.42", "H -5.60 11.94 12.37", "O 1.75 5.30 11.62", "O 9.45 5.53 11.61", "O 1.94 11.88 11.58", "O 7.57 2.04 11.57", "O 3.59 2.03 11.56", "O -3.63 8.59 11.56", "O -0.08 2.08 11.51", "O 5.77 11.90 11.50", "O 7.38 8.80 11.47", "O -5.67 12.13 11.42", "O -1.74 5.30 11.41", "Y -5.52 9.73 10.81", "Y 1.83 3.16 10.60", "Y 3.77 12.93 10.58", "Y 7.65 6.51 10.45", "Y 5.61 3.12 10.43", "Y 9.32 3.27 10.42", "Y 3.57 6.33 10.36", "Y -3.68 6.43 10.33", "Y 7.52 0.02 10.32", "Y 0.01 0.03 10.30", "Y 1.90 9.76 10.26", "Y -1.92 9.71 10.26", "O 5.53 7.51 10.25", "Y -0.04 6.40 10.24", "Y 5.71 9.89 10.12", "Y 3.66 0.01 10.11", "Y -1.82 3.25 10.09", "O 7.44 4.36 10.00", "O 11.22 4.21 9.85", "O 5.58 1.03 9.85", "O 1.83 7.52 9.82", "O 0.04 10.79 9.80", "O -1.86 7.60 9.74", "O 9.43 7.74 9.71", "O 3.54 4.21 9.69", "O 9.54 0.98 9.68", "O -3.89 10.70 9.64", "O 3.76 11.00 9.60", "O 0.20 4.21 9.56", "O 13.05 0.97 9.44", "O 1.73 1.18 9.38", "O 7.54 10.95 9.38", "O 7.42 6.48 8.32", "O 5.68 3.25 8.27", "O 9.25 3.29 8.26"]}, "run_times": ["r²SCAN+rVV10 relaxation of the starting surface in our DFT code, with other functionals' single points (138 atoms): 993 s on 16 vCPUs (AMD EPYC).", "r²SCAN+rVV10 relaxations of a gas in our DFT code, with other functionals' single points, 3 runs (2 to 4 atoms): 227 to 800 s each on 8 vCPUs (AMD EPYC).", "r²SCAN+rVV10 relaxations with the treatment undone, in our DFT code (138 atoms): 180 s on 16 vCPUs (Intel Xeon 6975P-C).", "HSE06 single points in our DFT code, from r²SCAN+rVV10's states (138 atoms): 5,564 s on 32 vCPUs (Intel Xeon).", "basin hopping on the learned potentials PET-MAD-XS and PET-MAD-S (1.6), 4 runs (150 atoms): 4,138 to 6,802 s each on 16 vCPUs (AMD EPYC, Intel Xeon).", "random changes to structures, with no calculation: 10 s on 4 vCPUs (AMD EPYC).", "relaxations with a learned potential, and not DFT, 4 runs (150 atoms): 2 to 23 s each on one shared H100.", "r²SCAN+rVV10 relaxations of a coverage's candidates in our DFT code, with other functionals' single points, 3 runs (150 atoms): 1,998 to 3,180 s each on 16 vCPUs (AMD EPYC, Intel Xeon 6975P-C).", "r²SCAN+rVV10 relaxations of the surfaces that products leave behind, in our DFT code, with other functionals' single points (147 atoms): 3,672 s on 16 vCPUs (Intel Xeon 6975P-C).", "HSE06 single points in our DFT code, from r²SCAN+rVV10's states (150 atoms): 204 s on one H100."]}